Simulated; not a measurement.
{"formula": "Na5CeS4", "space_group": "Immm", "property": "refractive index and optical absorption", "method": {"name": "r²SCAN+rVV10 by independent particles, moved to HSE06's gap, without excitons, local fields, phonons or spin–orbit coupling", "program": "dft", "known_error": "We have no test on magnets, and in our tests on 54 other crystals with direct gaps over 1.2 eV, it missed the refractive index measured below the gap by 3% on average."}, "notes": ["Spin–orbit coupling, which is left out, splits a partly filled f shell, and may change the gap and this spectrum markedly.", "The onsets share the error of HSE06's gap. We have no test on such magnets, and in our tests on 44 magnetic insulators of 3d metals HSE06 missed the measured gap by 0.7 eV on average.", "Coordinates of k are in the reciprocal axes of the conventional cell.", "The remaining notes are on the crystal's structure and ground state.", "r²SCAN leaves the 4f electron of trivalent Ce at the Fermi level, which can make an insulator a metal. A partly filled 4f shell has several states in r²SCAN, and a calculation can end in one that is up to 0.1 eV per atom above the lowest.", "r²SCAN+rVV10 can choose the wrong magnetic order, or give one to a crystal that really has none."], "caution": "Some of these results are doubtful; see the notes after them.", "structure": {"cell": {"a": 4.265, "b": 7.574, "c": 15.265}, "sites": [["Na", "2a", 0, 0, 0], ["Na", "8l", 0, 0.2309, 0.3239], ["Ce", "2d", 0.5, 0, 0.5], ["S", "4h", 0, 0.2531, 0.5], ["S", "4j", 0.5, 0, 0.3055]], "relaxed_in": "r²SCAN+rVV10", "starting_structure": "a calculated one from the Alexandria database"}, "values": {"refractive_index_at_long_wavelengths": 1.83, "electronic_permittivity": 3.35, "refractive_index_at_589_nm": 1.87, "refractive_index_at_589_nm_by_polarisation": {"along a": 1.89, "along b": 1.85, "along c": 1.87}, "birefringence_at_long_wavelengths": 0.04, "birefringence_at_589_nm": 0.045, "abbe_number": 28, "onset_of_direct_absorption_at_1_per_μm_eV": 4.06, "onset_above_band_gap_eV": 0.74, "onset_of_direct_absorption_at_10_per_μm_eV": 5.67, "direct_absorption_at_589_nm_per_μm": 0, "efficiency_of_an_ideal_solar_cell_0.5_μm_thick_by_direct_absorption_percent": 0.4}, "ground_state": {"method": "r²SCAN+rVV10", "program": "dft", "energy_above_hull_meV_per_atom": 51, "magnetic_order": "ferromagnetic", "kind_of_order_is_decided_in_this_method": false}, "notes_on_the_results": {"notes": ["Every transition is moved up by 2.36 eV, which makes the least direct gap 3.37 eV, as in HSE06. The band gap in HSE06 is 3.32 eV, and without phonons nothing is absorbed between the two.", "The transition across r²SCAN+rVV10's least direct gap, at the zone-boundary point k = (0.5, 0.5, 0), is forbidden or nearly so: its Kane energy 2|p|²/m is under 0.01 eV. No transition at that point up to 3.0 eV higher has a mean Kane energy of 1 eV.", "Direct absorption that is under 1 per μm, but can still matter in a thick piece, begins at the least direct gap of 3.37 eV.", "Some polarisation reaches 1 per μm at 3.51 eV, but from 3.59 to 4.05 eV none does, and only at 5.48 eV do they all. By axis, it is first reached at 3.51 eV along a, 4.05 eV along b and 5.48 eV along c. In between, the strongest absorption falls back to 0.08 per μm, at 3.76 eV.", "Up to 10 eV, the mean ε₂, smoothed by 0.1 eV, has a peak of 5.9 at 6.8 eV.", "The shift exceeds the gap that it corrects, so the strength of the absorption near the edge is uncertain. Where that absorption is strong, the index is uncertain too, even at long wavelengths. In a magnet one shift for all transitions is crude, and those within an ion's own shell, which colour many such crystals, are missing. r²SCAN+rVV10 misplaces the f levels of Ce, so the transitions from or to them are unreliable.", "A weaker band lies below the main absorption, and the onset at 1 per μm may be either's.", "The remaining notes are on the crystal's structure and ground state.", "The magnetic order is undecided, since the lowest states are too close to rank with confidence.", "The gap depends on the order: in r²SCAN+rVV10 and on the same k-points, another state, with opposed spins and no net moment, has a gap that is 0.08 eV wider.", "Beside the open 4f shell of trivalent Ce, the gap in r²SCAN+rVV10 usually opens at the 4f levels, and one of this size was typically a third of HSE06's in our tests."]}, "run_times": {"this_property": ["HSE06 single point with band energies (10 atoms, 45 k-points, bands at 7 k-points, spin-polarised): 3.9 min on 16 vCPUs (Intel Xeon).", "r²SCAN+rVV10 single point with independent-particle optics, 2 runs (10 atoms, 192 k-points, spin-polarised): 64 s (1 k-point for the optics, 28 empty bands) and 2.8 min (58 empty bands, k·p interpolation between the k-points) on 16 vCPUs (Intel Xeon).", "Together these used 2.1 vCPU-hours."]}}